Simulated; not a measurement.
{"formula": "TlNiAtO6", "space_group": "P312", "property": "plasma frequency and Fermi velocity", "method": {"name": "r²SCAN+U (U = 2.4 eV on Ni)", "program": "The DFT code and BoltzTraP2 26.3.1", "known_error": "In our tests on 28 metals, its plasma frequencies missed the measured ones by 13% in the median and were mostly too high, most of all in the magnets Fe and FeSn, at 1.7 and 2.6 times the measured."}, "notes": ["BoltzTraP2 interpolated the bands from 613 irreducible k-points. The sums over the Fermi surface are at 300 K, without spin–orbit coupling. The plasma frequency is Drude's, unscreened. All electrons are taken to have one mean free path λ, which isn't calculated. Correlations that make electrons heavier are left out.", "These figures depend on the U, and this method can leave a real Mott insulator metallic.", "These are the figures of the magnetic order that is given, and can change much with that order.", "The remaining notes are on the crystal's structure and ground state.", "Nearly all the compounds of At from which the hull is built are copies of like elements' compounds, so a missing competing phase is likelier than usual.", "Spin–orbit coupling, left out unless a result names it, is strong in At. In our r²SCAN tests it raised four astatides' formation energies by 0.2 eV per At atom, lowered KAtF₄'s by as much, and narrowed the astatides' gaps by up to 0.9 eV.", "r²SCAN+U can choose the wrong magnetic order, or give one to a crystal that really has none."], "caution": "Some of these results are doubtful; see the notes after them.", "structure": {"cell": {"a": 5.27, "c": 4.775}, "sites": [["Tl", "1a", 0, 0, 0], ["Ni", "1d", "1/3", "2/3", 0.5], ["At", "1f", "2/3", "1/3", 0.5], ["O", "6l", 0.36, 0.003, 0.7309]], "relaxed_in": "r²SCAN+U (U = 2.4 eV on Ni)", "starting_structure": "a guess, made by putting other elements into another crystal's structure, with its cell estimated from like compounds, by learned potentials and a fit to DFT's volumes"}, "values": {"plasma_frequency_eV": 1.23, "rms_fermi_velocity_1e5_m_per_s": 2.33, "resistivity_times_mean_free_path_1e-16_ohm_m2": 111, "lowest_plasma_frequency_eV": 1.2, "highest_plasma_frequency_eV": 1.27, "resistivity_times_mean_free_path_along_best_axis_1e-16_ohm_m2": 106, "resistivity_times_mean_free_path_along_worst_axis_1e-16_ohm_m2": 114, "spin_polarisation_of_current_percent": 26}, "ground_state": {"method": "r²SCAN+U", "program": "dft", "energy_above_hull_meV_per_atom": 90, "magnetic_order": "ferromagnetic", "kind_of_order_is_decided_in_this_method": false}, "notes_on_the_results": {"notes": ["The plasma frequency is 1.20 eV in the ab plane and 1.27 along c, with a root mean square of 1.23.", "The resistivity times λ is 114 × 10⁻¹⁶ Ω m² in the ab plane and 106 along c, with a harmonic mean of 111.", "The mean plasma frequency is 0.97 eV for the majority spin and 0.75 eV for the minority spin, which add in squares. In these sums the two spins have 0.13 and 0.01 states per eV and atom, with root-mean-square velocities of 1.91 and 5.80 × 10⁵ m/s. With one relaxation time, the current's spin polarisation is 26%, in favour of the majority spin.", "In this method it has few carriers, whose number rests on a slight overlap of the bands, so these figures are only rough.", "The remaining notes are on the crystal's structure and ground state.", "The magnetic order is undecided, since the lowest states are too close to rank with confidence.", "The crystal comes out as a metal with its U, which suits insulators: a U favours moments, and an order of charges or orbitals that would open a gap can be missed."]}, "run_times": {"this_property": ["r²SCAN+U single point with band energies, 5 runs (9 atoms, 1,200 k-points, spin-polarised): from 68 s (bands at 320 k-points) to 1.8 min (bands at 613 k-points) on 16 vCPUs (Intel Xeon), summing to 7.4 min.", "BoltzTraP2, band interpolation and Boltzmann transport, 3 runs (9 atoms, 5 bands): from 3 s (95 irreducible k-points) to 5 s (613 irreducible k-points) on 4 vCPUs (AMD EPYC), summing to 12 s.", "Together these used 2.0 vCPU-hours."]}}